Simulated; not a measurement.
{"material": "amorphous SiO₂/largely crystalline HfO₂ with an oxide layer of 75% Al and 25% Li", "family": "dipole layers between amorphous silica and largely crystalline hafnia", "design": {"dopant": "Al", "codopant": "Li", "share": 25}, "added_cations_1e14_per_cm2": {"Al": 5.44, "Li": 1.81}, "method": "Learned potentials made this structure. NEP89 quenched the two films, and PET-MAD relaxed them, and then, with every mass set to 25 u, melted the middle of the stack at 5000 K, held it at 3200 K for 4.5 ps, cooled it to 1400 K in 9 ps and then to 100 K, and relaxed it. r²SCAN at 500 eV (PAW, Γ point, dipole correction) then relaxed it for up to 12 steps, towards 0.12 eV/Å. Atoms tagged 0 stayed where the potentials put them, and those tagged 2 moved as one body. The undoped stacks' and crystalline oxides' values were calculated beforehand in the DFT code, with the same PAW files. A threshold shift is the vacuum step of a blank, which is the same stack with a layer of HfO₂, less this stack's.", "check_against_measurements": "This method missed its check: for six elements, differences between mean shifts were 0.32 V off, where 0.25 was allowed and predicting no change gives 0.44. That supports a large change's direction, and not its size. The other quantities are unchecked. Measured with Al alone, in other stacks: +40 mV for each 10¹⁴/cm² (Suarez-Segovia et al., IEEE Electron Device Letters), and +0.12 V for 0.56 nm of its oxide (Zheng et al., IEEE Transactions on Electron Devices, 2022). No measured shift was compared for Li.", "limits": "There is no silicon channel, gate metal or fixed charge, and the layer was put at the interface by hand. The potentials have no explicit long-range electrostatics. PET-MAD's energies favour large dipoles more than r²SCAN's do, so it probably exaggerates differences between layers. The slab's free faces can set its gap. The melt's height is fixed by an assumed volume for each oxide, which the added thickness mostly repeats.", "note": "This is one small glass. Its step scatters from glass to glass by 0.6 to 1.2 V, depending on the layer, so only the mean of many is a prediction. A state's shares are as the DFT code divides it among the atoms, and another division would give other shares.", "zero_of_the_shifts": "The blank only adds HfO₂ to HfO₂, which should shift nothing, yet its vacuum step lies 0.26 ± 0.05 V from that of the stack with no layer, for an unknown cause. So the zero of these shifts is unsure by about that much, and those from the blank were mostly more negative than the measured ones.", "threshold_shift_of_all_cells_V": {"mean": -0.305, "standard_error": 0.081, "cells": 128, "mean_from_the_stack_with_no_layer": -0.041}, "r2SCAN": {"vacuum_step_hafnia_less_silica_eV": -2.835, "slab_gap_eV": 3.675, "highest_filled_state_shares": {"Si": 0.02, "O": 0.96, "Hf": 0.0, "Al": 0.02, "Li": 0.0}, "lowest_empty_state_shares": {"Si": 0.0, "O": 0.4, "Hf": 0.59, "Al": 0.0, "Li": 0.0}, "threshold_shift_V": 1.141, "largest_force_left_eV_per_angstrom": 0.085, "dopants": {"Al": {"effective_coordination_number": 4.62, "oxygen_bond_angstrom": 1.833, "share_of_its_oxygens_on_Si": 0.44, "share_of_its_oxygens_on_Hf": 0.68}, "Li": {"effective_coordination_number": 2.91, "oxygen_bond_angstrom": 2.002, "share_of_its_oxygens_on_Si": 0.33, "share_of_its_oxygens_on_Hf": 0.83}}, "Si_O_Si_bridges": 41, "oxygens_on_one_Si": 14, "O_O_bonds": 0}, "structure_from_the_learned_potentials": {"cell_angstrom": [10.5, 10.5, 28.0], "elements": "Si O O O O O Si O O O O O Si Si O Si O O O Si O O O Si O Si Si Si O O Si Si O Si Si Si O O O Si Si O Si O O Si O O O O O Si O Si O O O O Si O Si O Si O O O O O O O O O O O O O O O Hf Hf O O O O O Hf Hf Hf Hf O O O O O O O Hf O Hf Hf O Hf O Hf Hf O O O O O Hf O O O O O O Hf O O O Hf O O Hf Hf O Hf O O Hf O Hf Hf O Hf O O O O O O Hf Hf O O O O Al Al Al O Li O O Al O Al O Li O Al", "tags": "110111110011111110000100100001110110001000001000001010101010001011100111111222121221212111212211212222212221112112122112121111122212212211122211111111111111111111", "positions_angstrom": [[10.45, 8.578, 13.014], [8.771, 3.73, 10.969], [5.498, 1.942, 7.662], [6.476, 8.138, 11.676], [4.584, 3.156, 12.118], [4.881, 7.131, 9.635], [3.548, 6.201, 9.454], [5.692, 10.398, 16.297], [8.62, 5.064, 6.562], [3.021, 6.167, 7.868], [2.019, 9.667, 10.314], [4.8, 5.826, 12.314], [5.503, 8.43, 10.428], [4.888, 4.529, 11.37], [3.887, 4.747, 10.061], [4.736, 4.467, 15.711], [8.242, 6.184, 11.762], [2.45, 4.68, 5.659], [6.457, 4.384, 7.891], [3.416, 8.642, 6.123], [3.221, 0.674, 7.302], [8.197, 5.711, 9.171], [1.993, 8.897, 6.919], [6.089, 3.212, 6.84], [6.387, 4.528, 10.741], [8.752, 9.887, 7.184], [2.376, 6.126, 6.353], [6.188, 8.374, 7.674], [5.011, 3.895, 5.836], [3.713, 1.302, 9.712], [10.12, 2.918, 11.262], [3.255, 0.131, 10.775], [9.232, 0.253, 5.885], [7.888, 5.055, 10.641], [1.198, 4.199, 13.153], [0.744, 7.982, 7.446], [3.233, 3.182, 7.655], [9.786, 8.64, 7.357], [0.766, 7.734, 9.019], [7.53, 5.58, 7.678], [8.826, 3.444, 6.463], [0.48, 1.343, 7.502], [0.002, 1.269, 5.942], [3.533, 9.895, 5.093], [10.41, 1.927, 10.017], [3.462, 3.5, 6.055], [7.404, 2.807, 5.992], [4.726, 8.61, 7.056], [8.807, 0.345, 8.503], [3.287, 2.171, 5.148], [6.854, 7.01, 13.946], [3.953, 1.818, 8.204], [0.38, 7.699, 14.336], [2.821, 0.724, 5.696], [0.784, 4.001, 11.581], [9.991, 2.781, 5.536], [2.849, 0.889, 12.166], [9.069, 2.975, 8.005], [7.632, 7.437, 12.592], [6.768, 6.92, 7.256], [9.789, 1.638, 8.562], [0.836, 6.633, 6.515], [1.47, 8.126, 10.396], [7.237, 9.408, 7.01], [4.484, 9.574, 10.954], [8.809, 8.488, 13.01], [10.355, 4.104, 14.139], [3.229, 7.18, 5.442], [1.272, 0.677, 5.181], [10.096, 1.962, 12.608], [4.604, 3.059, 14.908], [6.374, 8.948, 9.183], [0.914, 5.422, 18.702], [1.975, 5.568, 13.371], [9.245, 1.81, 19.099], [10.046, 5.331, 22.858], [1.989, 5.336, 22.897], [7.557, 3.588, 21.089], [1.712, 1.534, 16.395], [0.841, 0.081, 22.478], [8.603, 9.869, 17.117], [10.083, 3.58, 20.901], [1.99, 8.83, 22.897], [3.393, 0.258, 17.151], [4.79, 5.342, 22.839], [9.771, 10.393, 18.638], [3.421, 8.835, 21.363], [10.149, 3.642, 18.639], [2.252, 6.96, 14.746], [3.383, 7.13, 17.667], [4.792, 1.842, 22.841], [0.282, 1.535, 15.051], [10.083, 7.082, 20.901], [4.832, 7.087, 20.881], [1.214, 3.027, 17.569], [3.826, 1.88, 19.275], [8.674, 5.338, 21.385], [8.724, 8.664, 19.301], [8.673, 1.838, 21.385], [0.841, 7.083, 22.48], [7.559, 7.09, 21.09], [6.082, 0.09, 22.473], [4.791, 8.84, 22.837], [2.354, 9.018, 17.735], [0.842, 3.582, 22.48], [2.303, 0.082, 21.079], [4.831, 3.586, 20.885], [0.725, 8.584, 18.759], [8.799, 5.329, 19.252], [3.54, 5.216, 19.282], [6.083, 3.589, 22.472], [6.101, 5.246, 18.815], [3.716, 9.041, 19.219], [7.231, 5.34, 22.902], [1.61, 5.88, 16.237], [2.305, 3.586, 21.083], [10.046, 8.839, 22.857], [4.122, 9.917, 15.03], [5.842, 2.103, 17.687], [1.993, 1.832, 22.897], [6.139, 9.132, 18.743], [6.083, 7.09, 22.47], [6.496, 7.229, 17.296], [9.133, 4.173, 17.013], [5.054, 7.235, 18.772], [7.579, 5.44, 17.416], [0.887, 0.16, 17.511], [3.422, 1.835, 21.365], [7.234, 1.842, 22.907], [7.555, 0.092, 21.091], [4.816, 3.621, 18.785], [7.231, 8.841, 22.903], [3.421, 5.337, 21.365], [4.98, 0.317, 18.45], [2.302, 7.085, 21.078], [8.673, 8.841, 21.384], [8.958, 7.08, 17.174], [4.095, 8.166, 13.995], [4.303, 5.841, 15.014], [4.83, 0.088, 20.884], [10.051, 1.832, 22.854], [10.081, 0.079, 20.898], [10.12, 6.94, 18.841], [6.198, 1.782, 15.532], [2.445, 8.792, 15.783], [2.579, 6.968, 10.5], [0.472, 7.92, 11.634], [3.776, 4.268, 17.048], [1.296, 1.082, 13.386], [5.147, 6.757, 13.695], [7.6, 8.587, 17.807], [6.302, 4.427, 16.166], [10.462, 4.982, 15.788], [2.704, 0.83, 14.675], [7.924, 2.17, 14.786], [9.535, 2.508, 14.251], [0.565, 10.023, 13.177], [3.848, 2.131, 13.309], [5.136, 0.877, 13.976], [9.486, 8.341, 15.639], [2.107, 2.874, 13.533], [2.5, 5.493, 17.759]]}, "structure_after_r2SCAN": {"cell_angstrom": [10.5, 10.5, 28.0], "elements": "Si O O O O O Si O O O O O Si Si O Si O O O Si O O O Si O Si Si Si O O Si Si O Si Si Si O O O Si Si O Si O O Si O O O O O Si O Si O O O O Si O Si O Si O O O O O O O O O O O O O O O Hf Hf O O O O O Hf Hf Hf Hf O O O O O O O Hf O Hf Hf O Hf O Hf Hf O O O O O Hf O O O O O O Hf O O O Hf O O Hf Hf O Hf O O Hf O Hf Hf O Hf O O O O O O Hf Hf O O O O Al Al Al O Li O O Al O Al O Li O Al", "tags": "110111110011111110000100100001110110001000001000001010101010001011100111111222121221212111212211212222212221112112122112121111122212212211122211111111111111111111", "positions_angstrom": [[10.412, 8.539, 12.967], [8.757, 3.698, 10.945], [5.498, 1.942, 7.662], [6.435, 8.087, 11.681], [4.545, 3.106, 12.064], [4.883, 7.1, 9.627], [3.544, 6.18, 9.437], [5.639, 10.344, 16.208], [8.62, 5.064, 6.562], [3.021, 6.167, 7.868], [2.002, 9.632, 10.262], [4.79, 5.758, 12.296], [5.486, 8.402, 10.415], [4.874, 4.48, 11.329], [3.879, 4.72, 10.03], [4.641, 4.369, 15.616], [8.22, 6.131, 11.767], [2.45, 4.68, 5.659], [6.457, 4.384, 7.891], [3.416, 8.642, 6.123], [3.221, 0.674, 7.302], [8.189, 5.711, 9.177], [1.993, 8.897, 6.919], [6.089, 3.212, 6.84], [6.38, 4.472, 10.727], [8.752, 9.887, 7.184], [2.376, 6.126, 6.353], [6.188, 8.374, 7.674], [5.011, 3.895, 5.836], [3.712, 1.28, 9.708], [10.103, 2.89, 11.222], [3.234, 0.092, 10.728], [9.232, 0.253, 5.885], [7.873, 5.022, 10.62], [1.168, 4.155, 13.092], [0.744, 7.982, 7.446], [3.233, 3.182, 7.655], [9.786, 8.64, 7.357], [0.754, 7.674, 9.007], [7.53, 5.58, 7.678], [8.826, 3.444, 6.463], [0.48, 1.343, 7.502], [0.002, 1.269, 5.942], [3.533, 9.895, 5.093], [10.426, 1.893, 10.008], [3.462, 3.5, 6.055], [7.404, 2.807, 5.992], [4.726, 8.61, 7.056], [8.807, 0.345, 8.503], [3.287, 2.171, 5.148], [6.834, 6.948, 13.94], [3.953, 1.818, 8.204], [0.337, 7.63, 14.268], [2.821, 0.724, 5.696], [0.77, 3.968, 11.523], [9.991, 2.781, 5.536], [2.796, 0.842, 12.12], [9.069, 2.975, 8.005], [7.6, 7.384, 12.575], [6.768, 6.92, 7.256], [9.789, 1.638, 8.562], [0.836, 6.633, 6.515], [1.463, 8.091, 10.366], [7.237, 9.408, 7.01], [4.459, 9.538, 10.94], [8.77, 8.444, 12.993], [10.312, 4.066, 14.056], [3.229, 7.18, 5.442], [1.272, 0.677, 5.181], [10.075, 1.921, 12.561], [4.501, 2.97, 14.814], [6.372, 8.932, 9.193], [0.804, 5.35, 18.584], [1.955, 5.518, 13.302], [9.139, 1.717, 18.971], [9.938, 5.233, 22.727], [1.881, 5.239, 22.766], [7.449, 3.491, 20.958], [1.669, 1.482, 16.321], [0.733, -0.017, 22.347], [8.508, 9.761, 16.974], [9.975, 3.482, 20.77], [1.882, 8.732, 22.766], [3.328, 0.162, 17.046], [4.682, 5.245, 22.708], [9.663, 10.299, 18.481], [3.313, 8.737, 21.232], [10.049, 3.55, 18.504], [2.216, 6.906, 14.666], [3.279, 7.04, 17.543], [4.684, 1.744, 22.71], [0.231, 1.513, 15.009], [9.975, 6.985, 20.77], [4.724, 6.989, 20.749], [1.146, 2.973, 17.49], [3.716, 1.785, 19.148], [8.566, 5.24, 21.254], [8.604, 8.563, 19.168], [8.565, 1.74, 21.254], [0.733, 6.985, 22.348], [7.451, 6.992, 20.958], [5.974, -0.007, 22.342], [4.682, 8.742, 22.706], [2.25, 8.951, 17.615], [0.734, 3.484, 22.349], [2.195, -0.015, 20.948], [4.722, 3.488, 20.753], [0.596, 8.493, 18.595], [8.687, 5.234, 19.124], [3.436, 5.131, 19.159], [5.975, 3.492, 22.341], [6.0, 5.144, 18.704], [3.608, 8.932, 19.104], [7.122, 5.242, 22.771], [1.533, 5.801, 16.125], [2.197, 3.488, 20.951], [9.938, 8.741, 22.726], [4.076, 9.868, 14.939], [5.781, 2.015, 17.629], [1.884, 1.734, 22.766], [6.037, 9.024, 18.61], [5.975, 6.992, 22.338], [6.379, 7.117, 17.173], [9.042, 4.084, 16.888], [4.934, 7.133, 18.644], [7.471, 5.34, 17.305], [0.82, 0.119, 17.439], [3.314, 1.737, 21.234], [7.125, 1.744, 22.776], [7.447, -0.006, 20.96], [4.718, 3.52, 18.662], [7.122, 8.744, 22.772], [3.313, 5.24, 21.234], [4.905, 0.228, 18.333], [2.194, 6.988, 20.947], [8.565, 8.743, 21.252], [8.835, 6.99, 17.046], [4.064, 8.1, 13.933], [4.267, 5.777, 14.965], [4.722, -0.01, 20.753], [9.942, 1.734, 22.722], [9.973, -0.019, 20.767], [10.003, 6.853, 18.708], [6.147, 1.737, 15.434], [2.378, 8.743, 15.68], [2.585, 6.951, 10.498], [0.449, 7.899, 11.594], [3.667, 4.165, 16.938], [1.247, 1.043, 13.322], [5.126, 6.704, 13.655], [7.493, 8.478, 17.663], [6.203, 4.252, 16.087], [10.38, 4.945, 15.685], [2.646, 0.768, 14.613], [7.878, 2.112, 14.71], [9.492, 2.471, 14.188], [0.507, 9.986, 13.16], [3.792, 2.076, 13.228], [5.089, 0.82, 13.89], [9.311, 8.197, 15.463], [2.061, 2.825, 13.483], [2.388, 5.402, 17.646]]}, "run_times": ["melt and quench of 2 cells with the learned potential PET-MAD, 64 runs (162 atoms): 2,732 to 5,122 s each on 4 vCPUs (AMD EPYC, Intel Xeon).", "r²SCAN relaxation, 128 runs (162 atoms): 128 to 1,038 s each on 16 vCPUs (AMD EPYC, Intel Xeon).", "HSE06 single point, 4 runs (162 atoms): 562 to 957 s each on 16 vCPUs (AMD EPYC, Intel Xeon)."]}